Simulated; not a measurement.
{"formula": "La6GaSb2", "space_group": "P-62m", "property": "a calculation that gave no result", "of": {"calculation": "a calculation of field gradients", "settings": {"element": "Sb", "spin_orbit": false}}, "method": {"name": "a calculation of field gradients, for the crystal as relaxed in r²SCAN+rVV10", "program": "dft"}, "notes": ["The remaining notes are on the crystal's structure and ground state.", "r²SCAN+rVV10 can give a metal moments that are too large, or that the real one lacks, and can choose the wrong order."], "structure": {"cell": {"a": 8.661, "c": 4.552}, "sites": [["La", "3f", 0.4118, 0, 0], ["La", "3g", 0.7544, 0, 0.5], ["Ga", "1a", 0, 0, 0], ["Sb", "2d", "1/3", "2/3", 0.5]], "relaxed_in": "r²SCAN+rVV10", "starting_structure": "a calculated one from the Alexandria database"}, "ground_state": {"method": "r²SCAN+rVV10", "program": "dft", "energy_above_hull_meV_per_atom": 1, "magnetic_order": "ferromagnetic"}, "notes_on_the_results": {"notes": ["The electrons settled in another state when they were calculated again."]}, "run_times": {"this_calculation": ["r²SCAN+rVV10 single point with electric field gradients, 2 runs (9 atoms, 1,800 k-points, spin-polarised): 4.7 to 6.0 min each on 16 vCPUs (AMD EPYC)."]}}